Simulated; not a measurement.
{"series": "Responses to fields and strains: Hf0.25Zr0.75O2 with 2 X on cation sites and 1 anion vacancy, in a cell of 32 formula units, stress-free", "what_changes": "the element X", "about": "These values are gathered from the members' own records, and the series may have further members that aren't given here. A pair of members is compared in the methods that have both. The methods disagree on it if two put it in opposite orders, each by more than any stated margin, and it's otherwise too close to tell if one is within that margin. Signs are counted likewise. A percentage is null where the mean size is within the margin. Agreement between methods doesn't show that they're right.", "quantities": [{"quantity": "the polar phase's mean static permittivity", "methods_and_checks": ["DFT, for one domain at 0 K, from structures that the learned potential PET-MAD proposed. Each functional has its own relaxations. Against measurements, the static permittivity of stress-free cells in r²SCAN+rVV10 had errors of −31 to +145% (8 values) in HfO2 and its alloys and −11 to +27% (6 values) in ZrO2 and its alloys."], "members": [{"member": "Al", "r²SCAN+rVV10": 27.5, "r²SCAN": 27.9, "PBEsol": 29.2, "LDA": 28.1, "HSE06": 26.6}, {"member": "Y", "r²SCAN+rVV10": 24.1, "r²SCAN": 24.8, "PBEsol": 25.4, "LDA": 23.9, "HSE06": 23.9}, {"member": "La", "r²SCAN+rVV10": 25.1, "r²SCAN": 26.0, "PBEsol": 26.4, "LDA": 24.7, "HSE06": 25.1}, {"member": "Gd", "r²SCAN+rVV10": 24.3, "r²SCAN": 25.1, "PBEsol": 25.6, "LDA": 24.1, "HSE06": 24.2}, {"member": "Ga", "r²SCAN+rVV10": 26.7, "r²SCAN": 27.4, "PBEsol": 27.9, "LDA": 26.9, "HSE06": 26.1}, {"member": "Sc", "r²SCAN+rVV10": 23.8, "r²SCAN": 24.6, "PBEsol": 25.2, "LDA": 23.6, "HSE06": 23.6}], "agreement": {"margin": 0.3, "all methods": {"on_each_member's_sign": {"agree": 6, "disagree": 0}, "on_each_pair's_order": {"agree": 13, "disagree": 0, "too_close_to_tell": 2}}, "r²SCAN against r²SCAN+rVV10": {"on_each_member's_sign": {"agree": 6, "disagree": 0}, "on_each_pair's_order": {"agree": 13, "disagree": 0, "too_close_to_tell": 2}, "mean_difference": 0.717, "mean_absolute_difference_as_percent_of_the_mean_size": 2.8, "mean_absolute_difference_in_changes_between_members_as_percent_of_their_mean_size": 10.7}, "PBEsol against r²SCAN+rVV10": {"on_each_member's_sign": {"agree": 6, "disagree": 0}, "on_each_pair's_order": {"agree": 13, "disagree": 0, "too_close_to_tell": 2}, "mean_difference": 1.37, "mean_absolute_difference_as_percent_of_the_mean_size": 5.4, "mean_absolute_difference_in_changes_between_members_as_percent_of_their_mean_size": 10.3}, "LDA against r²SCAN+rVV10": {"on_each_member's_sign": {"agree": 6, "disagree": 0}, "on_each_pair's_order": {"agree": 13, "disagree": 0, "too_close_to_tell": 2}, "mean_difference": -0.0333, "mean_absolute_difference_as_percent_of_the_mean_size": 1.2, "mean_absolute_difference_in_changes_between_members_as_percent_of_their_mean_size": 22.9}, "HSE06 against r²SCAN+rVV10": {"on_each_member's_sign": {"agree": 6, "disagree": 0}, "on_each_pair's_order": {"agree": 13, "disagree": 0, "too_close_to_tell": 2}, "mean_difference": -0.333, "mean_absolute_difference_as_percent_of_the_mean_size": 1.3, "mean_absolute_difference_in_changes_between_members_as_percent_of_their_mean_size": 22.1}}}, {"quantity": "the polar phase's e33, in C/m²", "methods_and_checks": ["DFT, for one domain at 0 K, from structures that the learned potential PET-MAD proposed. Each functional has its own relaxations. Signs are for an axis along the polarisation, as counted from the fluorite structure. This quantity wasn't checked against measurements in HfO2 or ZrO2."], "members": [{"member": "Al", "r²SCAN+rVV10": -1.37, "r²SCAN": -1.1, "PBEsol": -1.45, "LDA": -1.69, "HSE06": -1.05}, {"member": "Y", "r²SCAN+rVV10": -1.48, "r²SCAN": -1.28, "PBEsol": -1.36, "LDA": -1.58, "HSE06": -1.2}, {"member": "La", "r²SCAN+rVV10": -1.62, "r²SCAN": -1.45, "PBEsol": -1.53, "LDA": -1.76, "HSE06": -1.39}, {"member": "Gd", "r²SCAN+rVV10": -1.58, "r²SCAN": -1.38, "PBEsol": -1.45, "LDA": -1.67, "HSE06": -1.29}, {"member": "Ga", "r²SCAN+rVV10": -1.25, "r²SCAN": -1.11, "PBEsol": -1.18, "LDA": -1.28, "HSE06": -1.08}, {"member": "Sc", "r²SCAN+rVV10": -1.38, "r²SCAN": -1.22, "PBEsol": -1.31, "LDA": -1.5, "HSE06": -1.17}], "agreement": {"margin": 0.015, "all methods": {"on_each_member's_sign": {"agree": 6, "disagree": 0}, "on_each_pair's_order": {"agree": 11, "disagree": 4}}, "r²SCAN against r²SCAN+rVV10": {"on_each_member's_sign": {"agree": 6, "disagree": 0}, "on_each_pair's_order": {"agree": 13, "disagree": 0, "too_close_to_tell": 2}, "mean_difference": 0.19, "mean_absolute_difference_as_percent_of_the_mean_size": 13.1, "mean_absolute_difference_in_changes_between_members_as_percent_of_their_mean_size": 31.0}, "PBEsol against r²SCAN+rVV10": {"on_each_member's_sign": {"agree": 6, "disagree": 0}, "on_each_pair's_order": {"agree": 12, "disagree": 1, "too_close_to_tell": 2}, "mean_difference": 0.0667, "mean_absolute_difference_as_percent_of_the_mean_size": 6.5, "mean_absolute_difference_in_changes_between_members_as_percent_of_their_mean_size": 47.3}, "LDA against r²SCAN+rVV10": {"on_each_member's_sign": {"agree": 6, "disagree": 0}, "on_each_pair's_order": {"agree": 12, "disagree": 2, "too_close_to_tell": 1}, "mean_difference": -0.133, "mean_absolute_difference_as_percent_of_the_mean_size": 9.2, "mean_absolute_difference_in_changes_between_members_as_percent_of_their_mean_size": 62.8}, "HSE06 against r²SCAN+rVV10": {"on_each_member's_sign": {"agree": 6, "disagree": 0}, "on_each_pair's_order": {"agree": 13, "disagree": 1, "too_close_to_tell": 1}, "mean_difference": 0.25, "mean_absolute_difference_as_percent_of_the_mean_size": 17.3, "mean_absolute_difference_in_changes_between_members_as_percent_of_their_mean_size": 40.3}}}, {"quantity": "the polar phase's d33 with its plane clamped, in pm/V", "methods_and_checks": ["DFT, for one domain at 0 K, from structures that the learned potential PET-MAD proposed. Each functional has its own relaxations. Signs are for an axis along the polarisation, as counted from the fluorite structure. This quantity wasn't checked against measurements in HfO2 or ZrO2."], "members": [{"member": "Al", "r²SCAN+rVV10": -3.94, "r²SCAN": -2.99, "PBEsol": -4.82, "LDA": -5.53, "HSE06": -2.78}, {"member": "Y", "r²SCAN+rVV10": -3.99, "r²SCAN": -3.43, "PBEsol": -3.78, "LDA": -4.24, "HSE06": -3.08}, {"member": "La", "r²SCAN+rVV10": -4.69, "r²SCAN": -4.15, "PBEsol": -4.56, "LDA": -5.08, "HSE06": -3.82}, {"member": "Gd", "r²SCAN+rVV10": -4.38, "r²SCAN": -3.77, "PBEsol": -4.11, "LDA": -4.61, "HSE06": -3.39}, {"member": "Ga", "r²SCAN+rVV10": -3.32, "r²SCAN": -2.97, "PBEsol": -3.26, "LDA": -3.38, "HSE06": -2.82}, {"member": "Sc", "r²SCAN+rVV10": -3.58, "r²SCAN": -3.16, "PBEsol": -3.53, "LDA": -3.91, "HSE06": -2.93}], "agreement": {"margin": 0.05, "all methods": {"on_each_member's_sign": {"agree": 6, "disagree": 0}, "on_each_pair's_order": {"agree": 10, "disagree": 4, "too_close_to_tell": 1}}, "r²SCAN against r²SCAN+rVV10": {"on_each_member's_sign": {"agree": 6, "disagree": 0}, "on_each_pair's_order": {"agree": 12, "disagree": 1, "too_close_to_tell": 2}, "mean_difference": 0.572, "mean_absolute_difference_as_percent_of_the_mean_size": 14.4, "mean_absolute_difference_in_changes_between_members_as_percent_of_their_mean_size": 38.6}, "PBEsol against r²SCAN+rVV10": {"on_each_member's_sign": {"agree": 6, "disagree": 0}, "on_each_pair's_order": {"agree": 12, "disagree": 2, "too_close_to_tell": 1}, "mean_difference": -0.0267, "mean_absolute_difference_as_percent_of_the_mean_size": 6.7, "mean_absolute_difference_in_changes_between_members_as_percent_of_their_mean_size": 67.7}, "LDA against r²SCAN+rVV10": {"on_each_member's_sign": {"agree": 6, "disagree": 0}, "on_each_pair's_order": {"agree": 12, "disagree": 2, "too_close_to_tell": 1}, "mean_difference": -0.475, "mean_absolute_difference_as_percent_of_the_mean_size": 11.9, "mean_absolute_difference_in_changes_between_members_as_percent_of_their_mean_size": 88.3}, "HSE06 against r²SCAN+rVV10": {"on_each_member's_sign": {"agree": 6, "disagree": 0}, "on_each_pair's_order": {"agree": 12, "disagree": 1, "too_close_to_tell": 2}, "mean_difference": 0.847, "mean_absolute_difference_as_percent_of_the_mean_size": 21.3, "mean_absolute_difference_in_changes_between_members_as_percent_of_their_mean_size": 46.9}}}, {"quantity": "the tetragonal phase's mean static permittivity", "methods_and_checks": ["DFT, for one domain at 0 K, from structures that the learned potential PET-MAD proposed. Each functional has its own relaxations. Against measurements, the static permittivity of stress-free cells in r²SCAN+rVV10 had errors of −31 to +145% (8 values) in HfO2 and its alloys and −11 to +27% (6 values) in ZrO2 and its alloys."], "members": [{"member": "Al", "note": "Its own record lists a doubt. In r²SCAN+rVV10 the tetragonal cell would deform if it were wholly free, so its permittivity is only that of a held cell. The other methods weren't tested for that.", "PBEsol": 53.3, "LDA": 39.1, "HSE06": 51.2}, {"member": "Y", "r²SCAN+rVV10": 45.1, "r²SCAN": 55.7, "PBEsol": 47.3, "LDA": 37.5, "HSE06": 47.9}, {"member": "La", "note": "In r²SCAN the tetragonal cell has distorted with the cell's own period, and only 50% of the Hf and Zr that could have eight bonds keep them. That can halve its permittivity. The other methods are in a less distorted form.", "r²SCAN+rVV10": 69.1, "r²SCAN": 55.8, "PBEsol": 66.9, "LDA": 45.0}, {"member": "Gd", "r²SCAN+rVV10": 41.2, "r²SCAN": 42.6, "PBEsol": 44.1, "LDA": 41.0, "HSE06": 39.3}, {"member": "Ga", "r²SCAN+rVV10": 47.3, "r²SCAN": 58.4, "PBEsol": 49.6, "LDA": 38.1, "HSE06": 54.3}, {"member": "Sc", "r²SCAN+rVV10": 45.6, "r²SCAN": 54.9, "PBEsol": 49.3, "LDA": 38.5, "HSE06": 50.1}]}, {"quantity": "the monoclinic phase's mean static permittivity", "methods_and_checks": ["DFT, for one domain at 0 K, from structures that the learned potential PET-MAD proposed. Each functional has its own relaxations. Against measurements, the static permittivity of stress-free cells in r²SCAN+rVV10 had errors of −31 to +145% (8 values) in HfO2 and its alloys and −11 to +27% (6 values) in ZrO2 and its alloys."], "members": [{"member": "Al", "r²SCAN+rVV10": 18.5, "r²SCAN": 18.8, "PBEsol": 19.4, "LDA": 18.5, "HSE06": 18.2}, {"member": "Y", "r²SCAN+rVV10": 18.7, "r²SCAN": 19.1, "PBEsol": 19.6, "LDA": 18.5, "HSE06": 18.4}, {"member": "La", "r²SCAN+rVV10": 20.0, "r²SCAN": 20.5, "PBEsol": 20.9, "LDA": 19.7, "HSE06": 19.7}, {"member": "Gd", "r²SCAN+rVV10": 18.9, "r²SCAN": 19.3, "PBEsol": 19.8, "LDA": 18.7, "HSE06": 18.6}, {"member": "Ga", "r²SCAN+rVV10": 18.9, "r²SCAN": 19.2, "PBEsol": 19.8, "LDA": 18.9, "HSE06": 18.5}, {"member": "Sc", "r²SCAN+rVV10": 18.8, "r²SCAN": 19.2, "PBEsol": 19.8, "LDA": 18.7, "HSE06": 18.5}], "agreement": {"margin": 0.2, "all methods": {"on_each_member's_sign": {"agree": 6, "disagree": 0}, "on_each_pair's_order": {"agree": 6, "disagree": 0, "too_close_to_tell": 9}}, "r²SCAN against r²SCAN+rVV10": {"on_each_member's_sign": {"agree": 6, "disagree": 0}, "on_each_pair's_order": {"agree": 8, "disagree": 0, "too_close_to_tell": 7}, "mean_difference": 0.383, "mean_absolute_difference_as_percent_of_the_mean_size": 2.0, "mean_absolute_difference_in_changes_between_members_as_percent_of_their_mean_size": 15.9}, "PBEsol against r²SCAN+rVV10": {"on_each_member's_sign": {"agree": 6, "disagree": 0}, "on_each_pair's_order": {"agree": 8, "disagree": 0, "too_close_to_tell": 7}, "mean_difference": 0.917, "mean_absolute_difference_as_percent_of_the_mean_size": 4.8, "mean_absolute_difference_in_changes_between_members_as_percent_of_their_mean_size": 6.1}, "LDA against r²SCAN+rVV10": {"on_each_member's_sign": {"agree": 6, "disagree": 0}, "on_each_pair's_order": {"agree": 6, "disagree": 0, "too_close_to_tell": 9}, "mean_difference": -0.133, "mean_absolute_difference_as_percent_of_the_mean_size": 0.7, "mean_absolute_difference_in_changes_between_members_as_percent_of_their_mean_size": 26.8}, "HSE06 against r²SCAN+rVV10": {"on_each_member's_sign": {"agree": 6, "disagree": 0}, "on_each_pair's_order": {"agree": 8, "disagree": 0, "too_close_to_tell": 7}, "mean_difference": -0.317, "mean_absolute_difference_as_percent_of_the_mean_size": 1.7, "mean_absolute_difference_in_changes_between_members_as_percent_of_their_mean_size": 6.1}}}]}